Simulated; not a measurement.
{"formula": "SrRuGa3", "space_group": "C2/m", "property": "optical response and colour of a metal", "method": {"name": "r²SCAN", "program": "dft", "known_error": "In our tests on 21 metals, its reflectance near 633 nm missed the measured one by 4 percentage points in the median, but by 19 to 28 in copper, TiN and AuAl₂, and in an earlier test by 38 in VN."}, "notes": ["The spectrum is that of independent particles, without local fields or spin–orbit coupling. The free electrons' damping isn't calculated, but taken as 0.1 eV. The transitions between bands are smeared by 0.1 eV, and their lifetimes, which would smooth peaks and dips, are left out.", "A reflectance is a flat surface's at normal incidence, and the colour is that of its mirror reflection in daylight. They and ε are means over polarisations. The film is free-standing and has that mean ε, and the sunlight is AM1.5G. The sphere is far smaller than the wavelength, and a value for a range is a mean over photon energy."], "caution": "The crystal's structure or ground state is in some doubt; see the notes after the results.", "structure": {"cell": {"a": 12.354, "b": 6.466, "c": 5.055, "beta": 89.67}, "sites": [["Sr", "4i", 0.1529, 0, 0.4883], ["Ru", "4i", 0.3849, 0, 0.8584], ["Ga", "4e", 0.25, 0.25, 0], ["Ga", "4g", 0, 0.1869, 0], ["Ga", "4i", 0.4168, 0, 0.3585]], "relaxed_in": "r²SCAN", "starting_structure": "a calculated one from the Alexandria database"}, "values": {"unscreened_plasma_energy_of_free_electrons_eV": null, "polarisation_of_plasmon_and_onset": "none, as they are those of the mean ε", "lowest_plasmon_eV": null, "interband_onset_eV": null, "reflectance_percent": {"450 nm": 49, "550 nm": 48, "633 nm": 49, "650 nm": 49}, "permittivity_at_633_nm": {"ε1": 13, "ε2": 21}, "interband_ε2": {"0.5 eV": 8.9, "0.75 eV": 12, "1 eV": 18, "1.25 eV": 18, "1.5 eV": 16, "2 eV": 21, "3 eV": 17, "5 eV": 8.6}, "colour_CIELAB": {"L*": 75, "a*": 0, "b*": 0, "C*": 0}, "sunlight_absorbed_by_an_opaque_piece_percent": 52, "daylight_through_a_10_nm_film_percent": 22, "width_of_hyperbolic_range_eV": 0.0, "absorption_of_a_small_sphere_in_water_um2_per_um3": {"400 to 700 nm": 11, "700 to 1350 nm": 3.2}, "mean_interband_ε2_from_800_to_2500_nm": 15}, "ground_state": {"method": "r²SCAN", "program": "dft", "energy_above_hull_meV_per_atom": 10, "magnetic_order": "none"}, "notes_on_the_results": {"notes": ["In this method it is a semimetal, whose few free carriers depend on how the Fermi level is smeared. Their plasma energy comes out about 0.8 eV (0.9 along b, 0.8 at 36° from a and 0.6 at 36° from c), which is too rough to count as a value, and the plasmon gets none either.", "Up to 8 eV, the mean ε₂ of the transitions between bands has a local peak of 21 at 2.0 eV. It is already over 1 at 0.3 eV, the lowest energy that is looked at, so no onset is given.", "At 633 nm, by axis, ε is 8.4 + 17i along b, 13 + 17i at 10° from a and 17 + 29i at 11° from c. Depending on the polarisation, the reflectance runs from 44 to 56%, a contrast of 12 points.", "The absorption of a small sphere of it in water has no strong, clear peak between 0.5 and 5 eV, but rises to 60 μm² per μm³ by 5 eV. The sphere's plasmon needs ε₁ near −3.5 and a small ε₂.", "From 2.56 eV to 4.64 eV, ε₁ is negative for one polarisation and positive for another, and that is the widest of several such stretches. But to count as hyperbolic it has to be larger in size than ε₂ in both, and no such range is 0.05 eV wide. Within that stretch it comes nearest at 3.72 eV, where ε is −2.0 + 13i at 33° from a and 2.5 + 13i at 33° from c.", "The remaining notes are on the crystal's structure and ground state.", "The ground state's bands, in r²SCAN, touch or overlap only slightly, and that functional can close a real gap."]}, "run_times": {"this_property": ["r²SCAN single point with independent-particle optics (10 atoms, 336 k-points, 168-point k-mesh for the optics, 145 bands, k·p interpolation between the k-points): 47 s on 16 vCPUs (AMD EPYC)."]}}